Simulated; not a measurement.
{"formula": "K3Ti2Br9", "space_group": "P2_1", "property": "Bader charges", "method": {"name": "r²SCAN+U+rVV10 (U = 1.4 eV on Ti), with Bader's analysis of the density", "program": "our DFT code", "known_error": "In our tests on over 100 crystals, our DFT code's and VASP's mean charges of an element differed by 0.01 e in the median, and by about 0.3 e at most, in perchlorates, where our DFT code's match a calculation with all the electrons."}, "notes": ["A Bader charge is not an oxidation state: in a salt it's usually smaller, and in an alloy it also counts how the atoms share the space.", "Our own script averages the atoms' charges, and gives any maximum of the density on a bond between two like atoms of a non-metal or metalloid to those atoms.", "The remaining notes are on the crystal's structure and ground state.", "In our tests on five chlorides and bromides, the gap in r²SCAN with a U was up to 1.5 eV too narrow.", "r²SCAN+U+rVV10 can choose the wrong magnetic order, or give one to a crystal that really has none.", "A U can give moments to a compound with one d electron that really has none, as it does the metal SrVO₃, and VO₂, whose ions really pair.", "With a U, an order of the d orbitals can distort a crystal far more than it really does."], "values": {"mean_charges_e": {"K": 0.87, "Ti": 1.78, "Br": -0.69}, "mean_basin_volumes_Å3": {"K": 23.1, "Ti": 10.2, "Br": 37.9}}, "structure": {"cell": {"a": 7.334, "b": 18.36, "c": 7.378, "beta": 119.69}, "sites": [["K", "2a", 0.0079, 0, 0.0069], ["K", "2a", 0.3249, 0.6886, 0.7046], ["K", "2a", 0.3406, 0.3124, 0.628], ["Ti", "2a", 0.3404, 0.9092, 0.6916], ["Ti", "2a", 0.3459, 0.0923, 0.6537], ["Br", "2a", 0.0192, 0.0033, 0.5577], ["Br", "2a", 0.1185, 0.8333, 0.3768], ["Br", "2a", 0.1311, 0.1601, 0.3114], ["Br", "2a", 0.2258, 0.8419, 0.9197], ["Br", "2a", 0.2276, 0.1713, 0.8505], ["Br", "2a", 0.3222, 0.6596, 0.2524], ["Br", "2a", 0.3278, 0.338, 0.1771], ["Br", "2a", 0.4551, 0.508, 0.0047], ["Br", "2a", 0.4563, 0.9911, 0.4641]], "relaxed_in": "r²SCAN+U+rVV10 (U = 1.4 eV on Ti)", "starting_structure": "a calculated one from the Materials Cloud three-dimensional crystals database, as copied in the data set Massive Atomic Diversity"}, "ground_state": {"method": "r²SCAN+U+rVV10", "program": "our DFT code", "energy_above_hull_meV_per_atom": 0, "magnetic_order": "antiferromagnetic"}, "notes_on_the_results": {"notes": ["The remaining notes are on the crystal's structure and ground state.", "The crystal's relaxation began in space group P6_3/m with 28 atoms in the primitive cell, and didn't keep that symmetry."]}, "run_times": {"this_property": ["Our DFT code, r²SCAN+U+rVV10 single point with Bader charges (28 atoms, 42 k-points, spin-polarised): 3.1 min on 16 vCPUs (AMD EPYC)."]}}